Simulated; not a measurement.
{"formula": "La3MnO6", "space_group": "Cmc2_1", "property": "piezoelectric response", "method": {"name": "r²SCAN+U (U = 1.7 eV on Mn), from the Berry phases and stresses of strained cells, the Born charges and the vibrations at Γ, at 0 K, with those charges from Berry phases, and with the electronic permittivity in HSE06, in its magnetic order", "program": "dft", "known_error": "In our tests of r²SCAN on three crystals like wurtzite, d₃₃ was 2 to 20% from the measured one, and a soft crystal's coefficients, or those whose electrons' and atoms' parts largely cancel, can be much further off; none of those tests was on a magnet."}, "notes": ["Perturbation theory here doesn't take r²SCAN with spin, so the electronic permittivity, on which k² and g rest in part, is HSE06's. In our tests HSE06's electronic permittivity was 5% below the measured one in MnO, and 7 to 25% below PBEsol+U's in four oxides.", "The coefficients are the independent ones of one domain, in Voigt's notation, with x along a and y in the plane of a and b. e is for a held strain, and d for a free crystal. Both change sign in the inverted crystal.", "The remaining notes are on the crystal's structure and ground state.", "In our tests on oxides, the gap in r²SCAN with a U missed measured ones by 0.5 eV on average, and was about as often too wide as too narrow.", "r²SCAN+U can choose the wrong magnetic order, or give one to a crystal that really has none."], "caution": "The crystal's structure or ground state is in some doubt; see the notes after the results.", "structure": {"cell": {"a": 9.507, "b": 11.722, "c": 5.722}, "sites": [["La", "4a", 0, 0.1054, 0], ["La", "8b", 0.199, 0.3882, 0.0379], ["Mn", "4a", 0, 0.3223, 0.5704], ["O", "4a", 0, 0.2832, 0.2483], ["O", "4a", 0, 0.4515, 0.7546], ["O", "8b", 0.1543, 0.2472, 0.7309], ["O", "8b", 0.1572, 0.0102, 0.2717]], "relaxed_in": "r²SCAN+U (U = 1.7 eV on Mn)", "starting_structure": "a calculated one from the Open Quantum Materials Database"}, "values": {"largest_longitudinal_e_C_per_m2": 0.21, "largest_longitudinal_d_pC_per_N": 0.9, "largest_shear_d_pC_per_N": 2.6, "size_of_hydrostatic_d_pC_per_N": 2.4, "largest_longitudinal_g_mV_m_per_N": 5.7, "largest_thickness_coupling_k2_percent": 0.1, "largest_shear_thickness_coupling_k2_percent": 0.1, "largest_clamped_film_e31f_C_per_m2": 0.32, "largest_harvesting_figure_GPa": 0.57, "e_C_per_m2": {"e15": -0.03, "e24": 0.0, "e31": -0.14, "e32": -0.38, "e33": -0.21}, "d_pC_per_N": {"d15": -0.7, "d24": 0.1, "d31": 0.2, "d32": -2.4, "d33": -0.3}, "elastic_constants_GPa": {"C11": 175, "C12": 63.7, "C13": 82.2, "C22": 158, "C23": 65.2, "C33": 219, "C44": 36.5, "C55": 45.5, "C66": 33.0}}, "ground_state": {"method": "r²SCAN+U", "program": "dft", "energy_above_hull_meV_per_atom": 84, "magnetic_order": "ferromagnetic", "kind_of_order_is_decided_in_this_method": false}, "notes_on_the_results": {"notes": ["The longitudinal e is largest in size along (x, y, z) = (0.00, 0.50, 0.87), at −0.21 C/m². Of that, +0.14 comes from the electrons with the atoms held, and −0.35 from the atoms' shifts, to which the vibration at 138 cm⁻¹ (60% La, 29% O and 11% Mn, by kinetic energy) gives −0.39.", "A plate's most nearly longitudinal thickness vibration has a coupling k² of up to 0.1%, with the plate's normal along (x, y, z) = (0.00, 0.72, 0.69). Along it, the static permittivity with the cell held is 18.6, and the stiffness against stretching is 162 GPa. A shear thickness vibration's k² is up to 0.1%, with the normal along (x, y, z) = (0.00, 0.53, 0.85). Its motion is along (x, y, z) = (0.00, 0.93, −0.37), with an e of 0.10 C/m² in size and a stiffness at zero field of 52.4 GPa. The static permittivity along that normal is 19.1.", "In a film that its substrate holds in the plane, the transverse coefficient e₃₁,f, which is the charge on its faces for a stretch in the plane, is up to 0.32 C/m² in size, with the film's normal along c. With that normal, e₃₁,f is −0.32 C/m² for a stretch along (x, y, z) = (0.00, 1.00, 0.00), against −0.06 for one across that. Of the −0.32, −0.35 comes from the electrons with the atoms held, and +0.03 from the atoms' shifts. The harvesting figure e₃₁,f²/ε is up to 0.57 GPa, with the normal along c, where the film's relative permittivity is 19.8.", "In size, the largest longitudinal d is 0.9 pC/N, along (x, y, z) = (0.00, 0.78, 0.62). The largest voltage coefficient g of a plate with electrodes on its faces, which is d over the free crystal's permittivity, both along its normal, is 5.7 mV m/N, along (x, y, z) = (0.00, 0.80, 0.61). The largest shear coefficient of any cut is 2.6 pC/N in size, with the field along c, and the shear in the plane normal to the field. The hydrostatic coefficient, which is the polarisation that an equal pressure on all sides gives, is 2.4 pC/N in size. For a field along the polar axis, in whichever sense gives the larger result, the least of the three principal strain coefficients is −0.2 pC/N. That is no further from zero than its error of 0.8 pC/N, so its sign isn't settled.", "For comparison, the crystal was relaxed again and calculated wholly in PBEsol, with a U of 3.9 eV on Mn. Its volume there is 2.4% smaller. Its gap on the k-mesh is then 0.79 eV. That gives a largest longitudinal e of 0.19 C/m² and d of 0.8 pC/N. That relaxation, and any run in PBEsol with phonons or Berry phases, count in this record's times, but not in its values.", "The remaining notes are on the crystal's structure and ground state.", "The magnetic order is undecided, since the lowest states are too close to rank with confidence.", "The gap depends on the order: in r²SCAN+U and on the same k-points, another state, with opposed spins and no net moment, has a gap that is 0.15 eV wider."]}, "run_times": {"this_property": ["r²SCAN+U finite-difference Γ-point phonons with their ground state (20 atoms, 80 k-points, spin-polarised): 6.0 min on 16 vCPUs (AMD EPYC).", "r²SCAN+U single point with Berry-phase polarisation, 42 runs (20 atoms, spin-polarised): from 24 s to 3.6 min (both of those: 175 k-points) on 16 vCPUs, summing to 66 min.", "HSE06 single point (20 atoms, 32 k-points, spin-polarised): 6.2 min on 16 vCPUs (Intel Xeon).", "HSE06 DFPT permittivity and Born charges with their ground state (20 atoms, 32 k-points, further k-points of its own for the field's response, spin-polarised): 5.1 min on 32 vCPUs (AMD EPYC).", "PBEsol+U single point, 6 runs (20 atoms, spin-polarised): from 13 s (16 k-points, light settings) to 85 s (128 k-points) on 4 vCPUs (Intel Xeon), summing to 4.2 min.", "PBEsol+U search for the lowest filling of the orbitals, 2 runs (20 atoms, 8 k-points, spin-polarised, light settings): 14 to 18 s each on 4 vCPUs (Intel Xeon).", "PBEsol+U relaxation (20 atoms, 54 k-points, spin-polarised, 7 steps): 14 s on 16 vCPUs (AMD EPYC).", "PBEsol+U single point with band energies, 2 runs (20 atoms, 120 k-points, spin-polarised): 52 s (bands at 27 k-points) and 93 s (bands at 94 k-points) on 16 vCPUs (Intel Xeon).", "PBEsol+U DFPT Γ-point phonons, permittivity and Born charges with their ground state (20 atoms, 90 k-points, further k-points of its own for the field's response, spin-polarised): 6.4 min on 16 vCPUs (Intel Xeon).", "PBEsol+U single point with Berry-phase polarisation, 7 runs (20 atoms, 288 k-points, spin-polarised): 34 s to 3.0 min each on 16 vCPUs, summing to 9.9 min.", "Together these used 29 vCPU-hours."]}}